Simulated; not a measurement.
{"formula": "Sr2Cu3AgAs4", "space_group": "P-4m2", "property": "plasma frequency and Fermi velocity", "method": {"name": "r²SCAN", "program": "The DFT code and BoltzTraP2 26.3.1", "known_error": "In our tests on 28 metals, its plasma frequencies missed the measured ones by 13% in the median and were mostly too high, most of all in the magnets Fe and FeSn, at 1.7 and 2.6 times the measured."}, "notes": ["BoltzTraP2 interpolated the bands from 660 irreducible k-points. The sums over the Fermi surface are at 300 K, without spin–orbit coupling. The plasma frequency is Drude's, unscreened. All electrons are taken to have one mean free path λ, which isn't calculated. Correlations that make electrons heavier are left out."], "structure": {"cell": {"a": 4.36, "c": 10.239}, "sites": [["Sr", "2g", 0, 0.5, 0.2518], ["Cu", "1a", 0, 0, 0], ["Cu", "2g", 0, 0.5, 0.6194], ["Ag", "1b", 0.5, 0.5, 0], ["As", "1c", 0.5, 0.5, 0.5], ["As", "1d", 0, 0, 0.5], ["As", "2g", 0, 0.5, 0.8567]], "relaxed_in": "r²SCAN", "starting_structure": "a calculated one from the Alexandria database"}, "values": {"plasma_frequency_eV": 4.25, "rms_fermi_velocity_1e5_m_per_s": 5.97, "resistivity_times_mean_free_path_1e-16_ohm_m2": 18.1, "lowest_plasma_frequency_eV": 2.27, "highest_plasma_frequency_eV": 4.95, "resistivity_times_mean_free_path_along_best_axis_1e-16_ohm_m2": 13.6, "resistivity_times_mean_free_path_along_worst_axis_1e-16_ohm_m2": 53.8}, "ground_state": {"method": "r²SCAN", "program": "dft", "energy_above_hull_meV_per_atom": 16, "magnetic_order": "none"}, "notes_on_the_results": {"notes": ["The plasma frequency is 4.95 eV in the ab plane and 2.27 along c, with a root mean square of 4.25. On their own k-mesh, these sums have 0.38 states per eV and atom at the Fermi level.", "The resistivity times λ is 13.6 × 10⁻¹⁶ Ω m² in the ab plane and 53.8 along c, with a harmonic mean of 18.1."]}, "run_times": {"this_property": ["r²SCAN single point with band energies (10 atoms, 256 k-points, bands at 50 k-points): 37 s on 4 vCPUs (AMD EPYC).", "r²SCAN single point with band energies, 6 runs (10 atoms, 256 k-points): from 19 s (bands at 115 k-points) to 54 s (bands at 320 k-points) on 16 vCPUs, summing to 3.6 min.", "BoltzTraP2, band interpolation and Boltzmann transport, 4 runs (10 atoms, 6 bands): from 8 s (50 irreducible k-points) to 10 s (660 irreducible k-points) on 4 vCPUs (AMD EPYC), summing to 34 s.", "Together these used 62 vCPU-minutes."]}}